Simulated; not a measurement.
{"subject": "A step of wet etching: the V–O bond of VO(OH)₂–OVO(OH)₂, attacked in water by H₃PO₄, with 3 further water molecules", "context": "The cluster is a free molecule that stands for one site of V₂O₅, with no lattice to hold it. A metal starts with at most four neighbours here, fewer than it has in many solids, and so may react far more easily than its film. Its levels include its uptake of water, which is taken to be fast, so they aren't like for like with a nonmetal's. It can take up only the case's own few waters, which it shares with any second metal, so it may still have too few. The etchant is met in hot phosphoric acid. Clusters and etchants are crossed systematically, so this needn't be a workable etch, and one step's rate isn't a film's etch rate.", "cluster_smiles": "[O]=[V]([OH])([OH])[O:2][V:1](=[O])([OH])[OH]", "etchant_smiles": "[OH:3]P(O)(O)=O", "numbered_atoms": "1 is the centre, 2 leaves it, and 3 or an atom like it attacks. Protons on N, O, S and halogens are free to move, so the names are of the starting forms.", "total_charge": 0, "method": {"search": "A learned potential (OrbMol-v2), with a correction for the solvent that we fitted to DFT, searched at random for the complexes, intermediates and saddles, with protons passing directly or by way of the other molecules. It kept only paths on which the named etchant breaks the named bond, though a water may bind the centre too, and which leave the cluster's other bonds whole. So an attack by another of the molecules, on another bond or on a capping group may be faster. It also left out structures with a further bridge to a metal, which can be much lower. Most of that search ran on a quicker network that we taught to copy the potential, which then refined the lowest. A second search tried more of the waters on each metal, and other ways of sharing them and their protons, at the minima and saddles of the likelier paths, and a third did so again at those that then seemed to decide the barrier. DFT converged those that seemed clearly lower, and ωB97M-V chose among them. B3LYP-D4 binds each of a metal's ligands about 10 kJ/mol more weakly than ωB97M-V. That, and its liking for H₃O⁺, were then allowed for in choosing those forms, the paths and the side wells. All structures are closed shells, so no path by way of radicals, or of the solid's own electrons and holes, was searched.", "structures_and_vibrations": "B3LYP-D4 in PySCF, in a C-PCM continuum of water with SMD's radii (but at least 2 Å for metals), then converged the lowest candidates, followed each saddle downhill to both its ends by relaxations in short steps, and gave the vibrations, by differences of its forces. Its basis is def2-SVP on H to F, and def2-TZVP on heavier atoms without the main groups' f functions, with diffuse functions on N, chalcogens and halogens. Every structure, vibration and energy here is from DFT or beyond. ", "energies": "Final energies are single points by PySCF, in the def2-TZVPD basis with density fitting, in SMD's continuum of water at 25 °C, with SMD18's radii for Br and I and at least 2 Å for each metal. Elements past Kr have def2's scalar-relativistic core potentials, and there is no other relativity, no spin–orbit coupling and no counterpoise correction. The second continuum is C-PCM, with 1.2 times the van der Waals radii (1.32 Å for H, and at least 2.4 Å for metals) and no surface tensions. The values in a vacuum are on the same structures. There most ions with two or more negative charges don't bind their last electrons, which only the basis holds in. CCSD(T) is a composite estimate of its basis limit in a vacuum, with ωB97M-V's solvation energy added: Hartree–Fock in quadruple zeta, MP2's correlation extrapolated from triple and quadruple zeta (both by PySCF), and Psi4's DLPNO-CCSD(T) less its local MP2 in triple zeta, with its normal cut-offs, but for a tight one on pairs and looser ones on triples. The bases are jun-cc-pV(n+d)Z for H, B to F and Al to Cl, cc-pwCVnZ for the d block, and aug-cc-pwCVnZ less its highest diffuse shell for the heavier p block, with core potentials from Cu on. The d block's outer cores and the heavier p block's d shells are correlated, and other cores are frozen. On 14 small reactions of ours, the local approximation was 0.014 eV (0.6% of their mean size) from canonical CCSD(T) on average, and at most 0.04 eV (3%), and bound every complex a little too weakly. ωB97M-V was repeated in def2-QZVPPD, as a check of the basis. Psi4 repeated ωB97M-V as a second code, with PCMSolver's IEF-PCM on the same spheres, in the median of five tilings. It began from PySCF's orbitals in a small basis, and took from PySCF SMD's surface tensions and any core potentials' integrals.", "charges_and_bond_orders": "Charges, Wiberg's bond orders (both in intrinsic atomic orbitals) and frontier levels are ωB97M-V's in SMD. Atoms are numbered by their lines in that point's own structure, and angles are in degrees.", "free_energies": "A free energy adds to each method's energy the zero-point and thermal terms of a rigid rotor and harmonic oscillator, with Grimme's free-rotor entropy for soft modes, at 1 mol/L. Each state is the lowest arrangement that was found for it, with no symmetry number or entropy of conformers, so values are for one bond. Changes of conformer and of hydrogen bonds, the moves of protons away from an intermediate's centre or within the reactants' and products' complexes, and a metal's uptake of water are all taken to be fast.", "barriers_and_rates": "The barrier is the largest rise in free energy along the path, from the separate reactants, their complex, or any intermediate that is reached before that rise's top. B3LYP-D4, with estimated thermal terms, judges which minima off the path are so reached. But where such a minimum seemed deep enough to raise the barrier, and its way in lay within about 30 kJ/mol of that top, ωB97M-V at 25 °C settles it for all methods. Every method's barrier is along the path that is lowest by ωB97M-V, which needn't be its own lowest. Rates are Eyring's, with no tunnelling or recrossing. The continuum is that of pure water at 25 °C at every temperature, which is a rough stand-in for a hot or concentrated bath, and its own entropy is counted in the energy. Bringing molecules together costs a gas's entropy here, so a barrier from the separate reactants probably grows too fast with temperature, by roughly 15 kJ/mol in 100 K, and these rates give no reliable activation energy."}, "known_errors": "These calculations missed their check against measurements, in every method. On 31 measured rates of molecules in water, ωB97M-V's barriers are 13 kJ/mol (17%) off on average, which is over a hundredfold in rate. It orders 49 of 53 clearly different pairs of molecules' rates rightly, but its differences are about as far off as the measured ones are large. Against 19 etch rates of Si, Ge and their compounds, each taken as one site's barrier, it's 27 kJ/mol (30%) off, and orders only 16 of 21 clear pairs rightly, so it doesn't predict selectivities. Its 22 activation energies are 30 kJ/mol (51%) too low on average. No molecule tested an oxidation, fluoride's attack on Si, or any bond of Si or Ge but Si–O, and nothing tested HfO₂, ZrO₂, a low-k film or any III–V compound but AlN. For metals, ωB97M-V's barriers are 15 kJ/mol (29%) too low on average for eight exchanges on dissolved Al and Ga. Against nine etch rates of metals' oxides they are 44 (54%) too low, and order only 8 of 14 clear pairs rightly. In our own tests, three new searches in place of the one, with an earlier and less thorough way of following them up, moved 102 barriers by 4 kJ/mol (6%) on average, 13 of them by over 10, and by at most 26. Converging and vibrating the structures again in a triple-zeta basis on every atom moved 21 smaller cases' barriers by 1.2 kJ/mol (1.4%) on average, and by at most 4. The forces leave out the grid's response. Adding it, on a finer grid, moved 34 structures' free energies by 0.3 kJ/mol on average (0.4% of a typical barrier), and by at most 3.", "separate_reactants": {"about": "The zero of every level is the cluster alone at 1 mol/L, and the etchant together with its waters at 1 mol/L, each in the continuum. Its metal has taken up no more water there, so the other levels include any that it then binds.", "cluster": {"centre": "V6", "centre's_charge": 1.51, "centre's_neighbours": [{"atoms": "V6–O5", "group": "O(V), which leaves", "length_ang": 1.778, "bond_order": 0.85, "charge": -0.74, "hydrogen_bonds_accepted": 0}, {"atoms": "V6–O7", "group": "O", "length_ang": 1.576, "bond_order": 2.0, "charge": -0.51, "hydrogen_bonds_accepted": 0, "angle_from_the_leaving_atom": 110}, {"atoms": "V6–O8", "group": "OH", "length_ang": 1.769, "bond_order": 0.96, "charge": -0.75, "hydrogen_bonds_accepted": 0, "angle_from_the_leaving_atom": 109}, {"atoms": "V6–O9", "group": "OH", "length_ang": 1.768, "bond_order": 0.96, "charge": -0.75, "hydrogen_bonds_accepted": 0, "angle_from_the_leaving_atom": 109}], "highest_filled_eV": -11.368, "lowest_empty_eV": -0.835}, "etchant_with_its_waters": {"molecules": "H₃PO₄ + 3 H₂O", "highest_filled_eV": -11.023, "imaginary_modes_counted_as_real_per_cm": ["14i"]}}, "mechanism": "binding first: the metal takes a new group, beside its waters or in place of one, and the bond breaks afterwards", "lowest_path_found": [{"point": "the reactants' complex", "molecules": "V₂H₃O₇⁻ + H₃PO₄ + H₃O⁺ + 2 H₂O", "free_energy_at_25_C_kJ_per_mol": {"ωB97M-V": 36.1, "PBE0-D3(BJ)": 16.8, "r²SCAN-D4": 17.2, "LC-ωPBE-D3(BJ)": 32.6, "ωB97M-V in C-PCM": 47.0}, "energy_without_thermal_terms_by_ωB97M-V_kJ_per_mol": -45.2, "centre": "V6", "centre's_charge": 1.46, "centre's_neighbours": [{"atoms": "V6–O5", "group": "O(V), which leaves", "length_ang": 1.822, "bond_order": 0.71, "charge": -0.76, "hydrogen_bonds_accepted": 0}, {"atoms": "V6–O7", "group": "O", "length_ang": 1.603, "bond_order": 1.86, "charge": -0.6, "hydrogen_bonds_accepted": 0, "angle_from_the_leaving_atom": 109}, {"atoms": "V6–O8", "group": "OH", "length_ang": 1.814, "bond_order": 0.79, "charge": -0.78, "hydrogen_bonds_accepted": 1, "angle_from_the_leaving_atom": 109}, {"atoms": "V6–O9", "group": "O", "length_ang": 1.662, "bond_order": 1.43, "charge": -0.71, "hydrogen_bonds_accepted": 2, "angle_from_the_leaving_atom": 109}]}, {"point": "saddle 1", "what": "Between the two ends of its descents, V6–O12 forms.", "unstable_mode_per_cm": "74i", "that_mode_mostly_changes": ["V6–O12"], "free_energy_at_25_C_kJ_per_mol": {"ωB97M-V": 34.7, "PBE0-D3(BJ)": 30.4, "r²SCAN-D4": 27.8, "LC-ωPBE-D3(BJ)": 31.8, "ωB97M-V in C-PCM": 32.4}, "energy_without_thermal_terms_by_ωB97M-V_kJ_per_mol": -37.1, "note": "By ωB97M-V, with the thermal terms, it lies under a neighbouring minimum, and so is no barrier from that side.", "centre": "V6", "centre's_charge": 1.43, "centre's_neighbours": [{"atoms": "V6–O5", "group": "O(V), which leaves", "length_ang": 1.843, "bond_order": 0.67, "charge": -0.75, "hydrogen_bonds_accepted": 0}, {"atoms": "V6–O7", "group": "OH₂", "length_ang": 1.958, "bond_order": 0.44, "charge": -0.7, "hydrogen_bonds_accepted": 0, "angle_from_the_leaving_atom": 125}, {"atoms": "V6–O8", "group": "O", "length_ang": 1.618, "bond_order": 1.75, "charge": -0.63, "hydrogen_bonds_accepted": 1, "angle_from_the_leaving_atom": 111}, {"atoms": "V6–O9", "group": "O", "length_ang": 1.605, "bond_order": 1.89, "charge": -0.58, "hydrogen_bonds_accepted": 0, "angle_from_the_leaving_atom": 104}, {"atoms": "V6–O12", "group": "O(P)", "length_ang": 2.603, "bond_order": 0.09, "charge": -1.03, "hydrogen_bonds_accepted": 1, "angle_from_the_leaving_atom": 80}]}, {"point": "intermediate 1", "what": "an intermediate with the bond whole, and a new group other than water on the metal", "molecules": "V₂H₄PO₁₀⁻ + H₃O⁺ + 3 H₂O", "free_energy_at_25_C_kJ_per_mol": {"ωB97M-V": 5.8, "PBE0-D3(BJ)": -11.1, "r²SCAN-D4": -7.6, "LC-ωPBE-D3(BJ)": -0.8, "ωB97M-V in C-PCM": 9.9}, "energy_without_thermal_terms_by_ωB97M-V_kJ_per_mol": -72.0, "centre": "V6", "centre's_charge": 1.44, "centre's_neighbours": [{"atoms": "V6–O5", "group": "O(V), which leaves", "length_ang": 1.825, "bond_order": 0.71, "charge": -0.75, "hydrogen_bonds_accepted": 0}, {"atoms": "V6–O7", "group": "O", "length_ang": 1.621, "bond_order": 1.72, "charge": -0.64, "hydrogen_bonds_accepted": 1, "angle_from_the_leaving_atom": 110}, {"atoms": "V6–O9", "group": "O", "length_ang": 1.621, "bond_order": 1.73, "charge": -0.65, "hydrogen_bonds_accepted": 1, "angle_from_the_leaving_atom": 112}, {"atoms": "V6–O12", "group": "O(P)", "length_ang": 1.847, "bond_order": 0.62, "charge": -0.92, "hydrogen_bonds_accepted": 0, "angle_from_the_leaving_atom": 107}]}, {"point": "saddle 2", "what": "Between the two ends of its descents, H29 moves from O13 to O5.", "unstable_mode_per_cm": "878i", "that_mode_mostly_changes": ["O13–H29", "O5–H29"], "free_energy_at_25_C_kJ_per_mol": {"ωB97M-V": 34.6, "PBE0-D3(BJ)": 29.3, "r²SCAN-D4": 25.4, "LC-ωPBE-D3(BJ)": 28.2, "ωB97M-V in C-PCM": 39.6}, "energy_without_thermal_terms_by_ωB97M-V_kJ_per_mol": -38.0, "centre": "V6", "centre's_charge": 1.41, "centre's_neighbours": [{"atoms": "V6–O5", "group": "OH(V), which leaves", "length_ang": 2.005, "bond_order": 0.41, "charge": -0.77, "hydrogen_bonds_accepted": 0}, {"atoms": "V6–O7", "group": "OH₂", "length_ang": 2.1, "bond_order": 0.31, "charge": -0.7, "hydrogen_bonds_accepted": 0, "angle_from_the_leaving_atom": 159}, {"atoms": "V6–O8", "group": "O", "length_ang": 1.608, "bond_order": 1.87, "charge": -0.6, "hydrogen_bonds_accepted": 0, "angle_from_the_leaving_atom": 100}, {"atoms": "V6–O9", "group": "O", "length_ang": 1.609, "bond_order": 1.86, "charge": -0.61, "hydrogen_bonds_accepted": 0, "angle_from_the_leaving_atom": 97}, {"atoms": "V6–O12", "group": "O(P)", "length_ang": 1.985, "bond_order": 0.4, "charge": -0.99, "hydrogen_bonds_accepted": 0, "angle_from_the_leaving_atom": 82}], "other_changing_bonds": [{"atoms": "O5–H29", "length_ang": 1.19, "bond_order": 0.44}, {"atoms": "O13–H29", "length_ang": 1.235, "bond_order": 0.38}]}, {"point": "intermediate 2", "what": "an intermediate with the bond whole, and a new group other than water on the metal", "molecules": "V₂H₇PO₁₁ + 3 H₂O", "free_energy_at_25_C_kJ_per_mol": {"ωB97M-V": 31.4, "PBE0-D3(BJ)": 32.4, "r²SCAN-D4": 33.6, "LC-ωPBE-D3(BJ)": 26.7, "ωB97M-V in C-PCM": 39.4}, "energy_without_thermal_terms_by_ωB97M-V_kJ_per_mol": -53.7, "centre": "V6", "centre's_charge": 1.42, "centre's_neighbours": [{"atoms": "V6–O5", "group": "OH(V), which leaves", "length_ang": 2.023, "bond_order": 0.39, "charge": -0.78, "hydrogen_bonds_accepted": 0}, {"atoms": "V6–O7", "group": "OH₂", "length_ang": 2.085, "bond_order": 0.32, "charge": -0.7, "hydrogen_bonds_accepted": 0, "angle_from_the_leaving_atom": 162}, {"atoms": "V6–O8", "group": "O", "length_ang": 1.61, "bond_order": 1.86, "charge": -0.59, "hydrogen_bonds_accepted": 0, "angle_from_the_leaving_atom": 95}, {"atoms": "V6–O9", "group": "O", "length_ang": 1.606, "bond_order": 1.88, "charge": -0.59, "hydrogen_bonds_accepted": 0, "angle_from_the_leaving_atom": 97}, {"atoms": "V6–O12", "group": "O(P)", "length_ang": 1.965, "bond_order": 0.4, "charge": -0.98, "hydrogen_bonds_accepted": 0, "angle_from_the_leaving_atom": 84}]}, {"point": "saddle 3", "what": "Between the two ends of its descents, V6–O5 breaks.", "unstable_mode_per_cm": "38i", "that_mode_mostly_changes": ["O5–V6"], "free_energy_at_25_C_kJ_per_mol": {"ωB97M-V": 49.2, "PBE0-D3(BJ)": 46.3, "r²SCAN-D4": 44.2, "LC-ωPBE-D3(BJ)": 44.8, "ωB97M-V in C-PCM": 52.5}, "energy_without_thermal_terms_by_ωB97M-V_kJ_per_mol": -29.2, "centre": "V6", "centre's_charge": 1.43, "centre's_neighbours": [{"atoms": "V6–O5", "group": "OH(V), which leaves", "length_ang": 2.62, "bond_order": 0.08, "charge": -0.73, "hydrogen_bonds_accepted": 0}, {"atoms": "V6–O7", "group": "OH₂", "length_ang": 1.956, "bond_order": 0.45, "charge": -0.7, "hydrogen_bonds_accepted": 0, "angle_from_the_leaving_atom": 72}, {"atoms": "V6–O8", "group": "O", "length_ang": 1.611, "bond_order": 1.79, "charge": -0.6, "hydrogen_bonds_accepted": 1, "angle_from_the_leaving_atom": 84}, {"atoms": "V6–O9", "group": "O", "length_ang": 1.602, "bond_order": 1.91, "charge": -0.57, "hydrogen_bonds_accepted": 0, "angle_from_the_leaving_atom": 168}, {"atoms": "V6–O12", "group": "O(P)", "length_ang": 1.856, "bond_order": 0.6, "charge": -0.93, "hydrogen_bonds_accepted": 0, "angle_from_the_leaving_atom": 77}]}, {"point": "the products' complex", "molecules": "VH₃PO₇⁻ + VH₃O₄ + H₃O⁺ + 2 H₂O", "free_energy_at_25_C_kJ_per_mol": {"ωB97M-V": 33.3, "PBE0-D3(BJ)": 17.7, "r²SCAN-D4": 18.0, "LC-ωPBE-D3(BJ)": 27.5, "ωB97M-V in C-PCM": 48.2}, "energy_without_thermal_terms_by_ωB97M-V_kJ_per_mol": -44.8, "centre": "V6", "centre's_charge": 1.46, "centre's_neighbours": [{"atoms": "V6–O5", "group": "OH(V), which leaves", "length_ang": 4.307, "bond_order": 0, "charge": -0.76, "hydrogen_bonds_accepted": 2}, {"atoms": "V6–O7", "group": "O", "length_ang": 1.616, "bond_order": 1.76, "charge": -0.63, "hydrogen_bonds_accepted": 1}, {"atoms": "V6–O8", "group": "O", "length_ang": 1.627, "bond_order": 1.67, "charge": -0.65, "hydrogen_bonds_accepted": 1}, {"atoms": "V6–O9", "group": "OH", "length_ang": 1.826, "bond_order": 0.75, "charge": -0.78, "hydrogen_bonds_accepted": 2}, {"atoms": "V6–O14", "group": "O(P)", "length_ang": 1.843, "bond_order": 0.61, "charge": -0.93, "hydrogen_bonds_accepted": 0}]}], "barrier": {"at_25_C_kJ_per_mol": {"ωB97M-V": 49.2, "PBE0-D3(BJ)": 57.4, "r²SCAN-D4": 51.9, "LC-ωPBE-D3(BJ)": 45.5, "ωB97M-V in C-PCM": 52.5}, "range_over_the_methods_kJ_per_mol": 11.9, "that_range_as_percent_of_ωB97M-V's_barrier": 24, "by_ωB97M-V_it_runs": "from the separate reactants to saddle 3", "its_parts_by_ωB97M-V_kJ_per_mol": {"energy_in_a_vacuum": -105.8, "the_continuum": 76.5, "zero_point_energy": 13.3, "thermal_enthalpy": -5.2, "minus_T_times_entropy": 70.4}, "the_same_rise_by_the_structures'_B3LYP-D4_kJ_per_mol": 35.7, "the_same_rise_in_repeats_kJ_per_mol": {"ωB97M-V/def2-QZVPPD": 54.0, "ωB97M-V by Psi4": 49.1}}, "rates": [{"celsius": 25, "barrier_by_ωB97M-V_kJ_per_mol": 49.2, "log10_of_the_rate_per_second_with_1_mol_per_L_of_etchant": {"ωB97M-V": 4.2, "PBE0-D3(BJ)": 2.7, "r²SCAN-D4": 3.7, "LC-ωPBE-D3(BJ)": 4.8, "ωB97M-V in C-PCM": 3.6}}, {"celsius": 80, "barrier_by_ωB97M-V_kJ_per_mol": 62.2, "log10_of_the_rate_per_second_with_1_mol_per_L_of_etchant": {"ωB97M-V": 3.7, "PBE0-D3(BJ)": 4.1, "r²SCAN-D4": 4.4, "LC-ωPBE-D3(BJ)": 4.3, "ωB97M-V in C-PCM": 3.2}}, {"celsius": 160, "barrier_by_ωB97M-V_kJ_per_mol": 81.2, "log10_of_the_rate_per_second_with_1_mol_per_L_of_etchant": {"ωB97M-V": 3.2, "PBE0-D3(BJ)": 3.5, "r²SCAN-D4": 3.8, "LC-ωPBE-D3(BJ)": 3.7, "ωB97M-V in C-PCM": 2.8}}], "another_path": {"mechanism": "binding first: the metal takes a new group, beside its waters or in place of one, and the bond breaks afterwards", "points": ["the reactants' complex", "saddle 1", "intermediate 1", {"point": "saddle 4", "what": "Between the two ends of its descents, V6–O5 breaks.", "unstable_mode_per_cm": "62i", "that_mode_mostly_changes": ["O5–V6"], "free_energy_at_25_C_kJ_per_mol": {"ωB97M-V": 51.6, "PBE0-D3(BJ)": 47.9, "r²SCAN-D4": 45.9, "LC-ωPBE-D3(BJ)": 46.1, "ωB97M-V in C-PCM": 48.6}, "energy_without_thermal_terms_by_ωB97M-V_kJ_per_mol": -17.7, "centre": "V6", "centre's_charge": 1.43, "centre's_neighbours": [{"atoms": "V6–O5", "group": "O(V), which leaves", "length_ang": 2.61, "bond_order": 0.09, "charge": -0.7, "hydrogen_bonds_accepted": 1}, {"atoms": "V6–O7", "group": "OH₂", "length_ang": 1.928, "bond_order": 0.49, "charge": -0.7, "hydrogen_bonds_accepted": 0, "angle_from_the_leaving_atom": 75}, {"atoms": "V6–O8", "group": "O", "length_ang": 1.598, "bond_order": 1.9, "charge": -0.58, "hydrogen_bonds_accepted": 0, "angle_from_the_leaving_atom": 84}, {"atoms": "V6–O9", "group": "O", "length_ang": 1.613, "bond_order": 1.82, "charge": -0.59, "hydrogen_bonds_accepted": 1, "angle_from_the_leaving_atom": 169}, {"atoms": "V6–O12", "group": "O(P)", "length_ang": 1.887, "bond_order": 0.52, "charge": -0.93, "hydrogen_bonds_accepted": 0, "angle_from_the_leaving_atom": 77}]}, "the products' complex"], "barrier_at_25_C_kJ_per_mol": {"ωB97M-V": 51.6, "PBE0-D3(BJ)": 59.0, "r²SCAN-D4": 53.5, "LC-ωPBE-D3(BJ)": 46.9, "ωB97M-V in C-PCM": 48.6}}, "net_reaction": {"about": "That bond's reaction with the neutral reagent, between separate molecules in the continuum with no explicit water, each at 1 mol/L but for water, which is pure. Against eight measured equilibria, ωB97M-V's net reactions are 28 kJ/mol (109%) too favourable for the four in which HF replaces a borate's OH, and 6 (47%) off on average for the rest.", "smiles": "O=P(O)(O)O + [O]=[V]([OH])([OH])[O][V](=[O])([OH])[OH] >> O=P(O)(O)[O][V](=[O])([OH])[OH] + [O]=[V]([OH])([OH])[OH]", "free_energy_at_25_C_kJ_per_mol": {"ωB97M-V": 4.7, "PBE0-D3(BJ)": 7.1, "r²SCAN-D4": 9.0, "LC-ωPBE-D3(BJ)": 2.9, "CCSD(T)": 5.7, "ωB97M-V in C-PCM": 7.9}, "energy_without_thermal_terms_by_ωB97M-V_kJ_per_mol": 3.7}, "other_saddles_or_held_points": {"about": "These are the structures' own B3LYP-D4 energies, with no thermal terms, above the reactants' complex. None is on the paths above.", "list": [{"between": ["the products' complex", "a side reaction's product"], "is_a_saddle": true, "energy_kJ_per_mol": 40.4, "changing_bonds_ang": ["V–O 3.47", "O–V 2.66"]}, {"between": ["the reactants' complex", "intermediate 2"], "is_a_saddle": true, "energy_kJ_per_mol": 60.2, "changing_bonds_ang": ["V–O 2.73", "O–H 1.61", "O–H 1.03", "O–H 1.53"]}]}, "starts_in_the_search": 9464, "doubts": ["Some of these results are doubtful; see the notes after them."], "series": ["MO(OH)₂–OMO(OH)₂, in which what changes is the element M", "VO(OH)₂–OVO(OH)₂ with each etchant"], "structures_ang": {"the separate cluster": ["O -1.266 1.281 -1.543", "V -0.369 1.630 -0.294", "O 0.998 2.633 -0.795", "O -1.322 2.503 0.913", "O 0.250 0.132 0.435", "V 0.358 -1.636 0.282", "O -0.297 -2.088 -1.078", "O 2.061 -2.111 0.323", "O -0.491 -2.387 1.640", "H 1.143 2.862 -1.730", "H -2.273 2.673 0.785", "H 2.484 -2.547 -0.438", "H -1.276 -2.946 1.501"], "the reactants' complex": ["O 2.406 -1.492 0.990", "V 0.923 -2.007 0.733", "O -0.209 -1.023 1.686", "O 0.757 -3.702 1.199", "O 0.517 -1.821 -0.954", "V 0.019 -0.633 -2.242", "O 1.038 -0.730 -3.477", "O -1.682 -0.992 -2.759", "O 0.035 0.899 -1.597", "O -2.622 -0.852 0.641", "P -3.139 0.535 0.105", "O -4.256 1.115 0.876", "O -1.897 1.516 0.087", "O -3.563 0.257 -1.386", "O 0.139 1.603 2.023", "O 3.785 0.718 0.018", "O 1.674 2.118 -0.034", "H 0.026 -0.092 1.963", "H 1.500 -4.198 1.588", "H -1.872 -1.387 -3.626", "H -2.888 -0.241 -1.942", "H -1.710 -0.890 1.063", "H 1.086 1.671 -0.735", "H -1.165 1.278 -0.567", "H 0.165 2.086 2.864", "H -0.730 1.793 1.610", "H 2.561 1.578 0.010", "H 4.462 1.039 0.634", "H 1.178 1.981 0.837", "H 3.461 -0.129 0.395"], "saddle 1": ["O 1.664 3.851 0.841", "V 0.923 2.460 0.689", "O -0.692 2.545 1.473", "O 1.937 1.223 1.480", "O 0.729 2.063 -0.989", "V 0.009 0.689 -1.984", "O 0.693 -1.145 -2.014", "O -1.607 0.688 -1.897", "O 0.404 1.068 -3.493", "O -0.572 -1.423 2.626", "P -1.062 -0.878 1.247", "O 0.068 -0.413 0.373", "O -1.893 -2.071 0.702", "O -2.090 0.293 1.491", "O 0.874 0.262 3.957", "O 2.707 -1.849 -3.438", "O -2.994 -1.670 -1.559", "H -0.989 3.342 1.945", "H -1.657 1.197 1.503", "H 0.751 -1.492 -1.101", "H -3.949 -1.517 -1.485", "H 0.014 -0.784 3.168", "H 1.550 0.361 1.187", "H 1.500 -1.420 -2.579", "H 1.373 0.742 3.264", "H 1.548 -0.152 4.519", "H 3.304 -1.101 -3.604", "H 2.424 -2.143 -4.319", "H -2.364 -1.927 -0.206", "H -2.605 -0.797 -1.797"], "intermediate 1": ["O 2.289 2.040 -3.748", "V 1.148 1.606 -2.749", "O -0.421 1.559 -3.593", "O 1.022 2.772 -1.397", "O 1.505 0.025 -2.104", "V 1.106 -0.864 -0.561", "O 2.243 -0.573 0.557", "O -2.723 1.806 -2.076", "O 0.960 -2.460 -0.800", "O -1.208 0.417 2.401", "P -1.042 0.887 0.996", "O -0.520 -0.212 0.022", "O -0.011 2.079 0.968", "O -2.409 1.374 0.423", "O -0.364 -1.902 3.079", "O 2.189 -1.721 3.043", "O -0.841 -3.501 1.119", "H -0.503 1.819 -4.528", "H 1.613 3.543 -1.338", "H -3.365 1.169 -2.428", "H -0.200 -3.267 0.412", "H 2.548 -1.101 3.696", "H -0.657 -4.428 1.340", "H 0.339 2.350 0.071", "H -0.721 -0.980 2.813", "H 0.662 -1.824 3.121", "H -1.915 1.693 -2.627", "H -0.573 -2.553 2.313", "H -2.485 1.541 -0.589", "H 2.332 -1.294 2.164"], "saddle 2": ["O -1.215 2.528 -2.589", "V -0.751 0.844 -2.622", "O -2.137 -0.173 -2.139", "O -0.261 0.474 -4.079", "O 0.556 0.597 -1.429", "V 1.669 -1.007 -0.974", "O 2.394 -2.639 0.130", "O 1.464 -1.873 -2.314", "O 3.093 -0.260 -1.012", "O -1.452 -0.228 2.074", "P -0.018 0.034 1.536", "O 0.448 -1.072 0.590", "O 0.054 1.379 0.795", "O 0.867 0.047 2.824", "O -1.874 3.169 -0.125", "O -3.322 -0.063 0.352", "O 2.926 -1.574 2.590", "H -2.489 -0.866 -2.724", "H 1.686 -0.544 2.774", "H 2.631 -2.345 1.049", "H 2.985 -2.206 3.327", "H -3.818 0.769 0.408", "H -2.215 -0.135 1.382", "H 3.197 -3.036 -0.246", "H -1.525 2.834 -1.668", "H -2.778 2.888 0.089", "H -2.924 -0.074 -0.550", "H -1.289 2.538 0.351", "H 0.316 1.106 -0.381", "H 3.781 -1.112 2.581"], "intermediate 2": ["O -0.668 2.565 -2.814", "V -0.314 0.979 -2.859", "O -1.761 0.028 -2.308", "O 0.147 0.538 -4.338", "O 1.126 0.695 -1.650", "V 1.719 -1.059 -0.836", "O 1.748 -2.792 0.321", "O 1.558 -1.899 -2.199", "O 3.258 -0.665 -0.599", "O -1.616 0.205 1.845", "P -0.095 0.329 1.540", "O 0.307 -0.672 0.474", "O 0.258 1.785 1.153", "O 0.645 0.053 2.878", "O -1.425 3.085 -0.162", "O -3.103 0.864 -0.135", "O 1.931 -2.208 2.958", "H -1.936 -0.839 -2.711", "H 1.134 -0.832 2.945", "H 1.849 -2.629 1.298", "H 1.532 -2.873 3.545", "H -2.254 0.427 1.070", "H -4.048 0.646 -0.128", "H 2.439 -3.427 0.071", "H -1.148 3.045 -1.106", "H -2.207 2.491 -0.124", "H -2.717 0.485 -0.970", "H -0.447 2.347 0.589", "H 1.239 1.431 -1.020", "H 2.846 -2.101 3.271"], "saddle 3": ["O -2.813 1.352 -1.392", "V -1.864 0.148 -1.006", "O -2.580 -0.755 0.395", "O -1.743 -0.889 -2.423", "O -0.299 0.742 -0.503", "V 1.579 -0.556 0.784", "O 2.389 0.253 -0.802", "O 0.700 -1.853 0.408", "O 2.918 -1.086 1.485", "O -1.485 -0.370 2.754", "P -0.479 0.827 2.906", "O 0.806 0.489 2.109", "O -1.030 2.168 2.588", "O -0.099 0.787 4.445", "O 0.281 -2.606 -2.231", "O -0.084 3.188 0.262", "O 1.572 -0.347 -3.103", "H -3.534 -0.659 0.565", "H 0.292 -0.047 4.762", "H 2.019 0.050 -1.761", "H 0.857 0.238 -3.403", "H -1.874 -0.522 1.838", "H -0.397 2.956 1.173", "H 3.360 0.224 -0.846", "H 0.472 -2.567 -1.269", "H 0.273 -3.542 -2.483", "H 0.835 3.480 0.370", "H -1.053 -1.617 -2.388", "H -0.158 1.733 -0.291", "H 1.141 -1.220 -2.944"], "the products' complex": ["O 3.582 -2.963 -2.346", "V 2.642 -2.036 -1.474", "O 1.814 -3.033 -0.290", "O 3.627 -0.826 -0.672", "O 1.405 -1.201 -2.506", "V 0.578 0.133 1.505", "O 0.224 0.701 2.976", "O 0.666 -1.491 1.549", "O 2.146 0.802 0.851", "O -1.078 1.508 -1.950", "P -1.530 0.384 -0.959", "O -3.013 0.381 -0.781", "O -1.075 -1.007 -1.532", "O -0.783 0.649 0.374", "O -4.050 1.009 1.408", "O 1.496 1.585 -1.926", "O -2.564 0.800 3.431", "H 1.331 -2.500 0.413", "H 3.129 -0.196 -0.068", "H -2.775 -0.008 3.926", "H 2.565 1.564 1.287", "H -0.057 1.628 -1.974", "H -4.317 1.944 1.357", "H -0.138 -1.065 -1.885", "H 1.378 -1.374 -3.464", "H -3.592 0.752 0.497", "H 1.740 1.507 -0.982", "H 1.627 0.675 -2.266", "H -3.387 0.907 2.213", "H -1.591 0.771 3.287"], "saddle 4": ["O 3.159 2.041 2.217", "V 1.854 1.151 1.928", "O 0.430 1.665 2.978", "O 2.137 -0.630 2.287", "O 1.399 1.255 0.352", "V -0.075 -0.403 -1.024", "O 0.201 1.106 -2.192", "O 1.210 -1.349 -0.948", "O -1.171 -1.185 -1.912", "O -0.058 -2.019 2.277", "P -1.263 -1.097 1.921", "O -0.969 -0.326 0.636", "O -2.517 -1.972 1.827", "O -1.516 -0.069 3.061", "O 2.412 2.402 -1.849", "O -0.862 1.143 -4.543", "O -3.132 -2.646 -0.495", "H 0.616 2.143 3.804", "H -0.798 0.655 3.111", "H 1.075 1.624 -2.192", "H -2.485 -2.187 -1.079", "H 0.848 -1.546 2.303", "H 2.813 -0.880 2.939", "H -0.227 1.118 -3.115", "H 3.196 1.942 -2.191", "H 2.306 2.086 -0.919", "H -1.088 0.245 -4.838", "H -1.707 1.622 -4.542", "H -2.792 -2.294 0.850", "H -2.995 -3.594 -0.652"]}, "notes_on_the_results": {"doubts": ["For the separate cluster: CCSD's T1 diagnostic is large, at 0.034, so CCSD(T) is less sure than usual."]}, "run_times": ["search by a learned potential (OrbMol-v2) plus a model of solvation (30 atoms): 952 s on 32 vCPUs (AMD EPYC).", "convergence of saddles, with the descents to their ends, by B3LYP-D4 in C-PCM water, in PySCF, 8 runs (30 atoms): 655 to 4,199 s each on 16 vCPUs (AMD EPYC).", "relaxation of the lowest candidates by B3LYP-D4 in C-PCM water, in PySCF, 14 runs (30 atoms): 218 to 2,038 s each on 16 vCPUs (AMD EPYC, Intel Xeon).", "search by a learned potential (OrbMol-v2) plus a model of solvation, 6 runs (13 to 30 atoms): 94 to 1,169 s each on 16 vCPUs (AMD EPYC, Intel Xeon).", "vibrations by B3LYP-D4 in C-PCM water, in PySCF, 10 runs (30 atoms): 1,318 to 2,846 s each on 32 vCPUs (AMD EPYC, Intel Xeon).", "def2-TZVPD single points in PySCF, in four functionals in SMD water, and in ωB97M-V also in C-PCM and a vacuum, 17 runs (30 atoms): 1,563 to 2,765 s each on 8 vCPUs (AMD EPYC, Intel Xeon).", "relaxation of the lowest candidates by B3LYP-D4 in C-PCM water, in PySCF, 2 runs (13 atoms): 524 to 726 s each on 8 vCPUs (AMD EPYC).", "vibrations by B3LYP-D4 in C-PCM water, in PySCF, 4 runs (13 to 17 atoms): 172 to 305 s each on 16 vCPUs (AMD EPYC, Intel Xeon).", "relaxation of the lowest candidates by B3LYP-D4 in C-PCM water, in PySCF, 4 runs (8 to 17 atoms): 66 to 276 s each on 4 vCPUs (AMD EPYC, Intel Xeon).", "def2-TZVPD single points in PySCF, in four functionals in SMD water, and in ωB97M-V also in C-PCM and a vacuum, 6 runs (8 to 17 atoms): 111 to 550 s each on 4 vCPUs (AMD EPYC, Intel Xeon).", "search by a learned potential (OrbMol-v2) plus a model of solvation, 2 runs (8 atoms): 124 to 161 s each on 4 vCPUs (AMD EPYC).", "vibrations by B3LYP-D4 in C-PCM water, in PySCF, 2 runs (8 atoms): 79 to 94 s each on 4 vCPUs (AMD EPYC).", "ωB97M-V/def2-QZVPPD single point in SMD water, in PySCF, 8 runs (30 atoms): 500 to 971 s each on 32 vCPUs (AMD EPYC, Intel Xeon).", "ωB97M-V/def2-QZVPPD single point in SMD water, in PySCF, 2 runs (13 to 17 atoms): 112 to 220 s each on 8 vCPUs (AMD EPYC, Intel Xeon)."]}